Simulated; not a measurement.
{"property": "binding energies and charge levels of a defect pair", "host": "bulk 2H-MoS₂", "formula": "MoS2", "space_group": "P6_3/mmc", "defect": "C on a site of S next to an interstitial H", "symbol": "C_S–H_i", "method": "The defects' values and the gaps are calculated by DFT, and not measured. The main ones are the hybrid HSE06's, with r²SCAN's beside them where those were obtained. The program is the DFT code, a plane-wave PAW code, at 420 eV, with one mean-value k-point in each supercell. In every functional the cell is held at the measured lattice, and the host's sites and the distances between them are r²SCAN's. At each charge r²SCAN relaxed many starts in the small cell (sites, bonds made or broken, spins and random moves), and the best of those in the main cell. HSE06 then relaxed the best few at the charges that might be stable, with further starts where a carrier might settle on one atom. Charged cells have Kumagai and Oba's correction (Phys. Rev. B 89, 195205), by our own code, with the static permittivity. Band edges are the perfect crystal's in the same functional, a hybrid's from a coarse mesh plus r²SCAN's change to a fine one, and they aren't shifted to the measured gap. As a check of the size, r²SCAN's lowest structures were relaxed again in the large cell. There is no spin–orbit coupling, dispersion term or vibrational energy. Each run's spin is collinear and fixed. Open shells with no net spin were tried only on dangling bonds in a covalent crystal, or where some moments had turned over by themselves. Holes on separate anions were mostly tried only with parallel spins, so their net spin is undecided.", "known_error": "Against 60 measured levels of pairs, most of them in Si and none a deep one in an oxide, this method's HSE06 missed by 0.09 eV on average and by at most 0.42, so close levels or spins may be in the wrong order, and 14 of the 60 came out metastable or at or beyond a band's edge. Against 18 measured binding energies HSE06 missed by 0.21 eV on average and by at most 0.74, nearly always binding too strongly. Other functionals' values weren't checked against measurements. Levels in wide-gap oxides and nitrides are probably less sure, since they move with the share of exact exchange. The large cell moved about 95% of r²SCAN's levels and bindings by 0.09 eV or less, though it tends to move a layered host's further. Searching 61 defects again, with three times the random moves, found a lower state in HSE06 for 5 of them, by 0.2 to 0.5 eV, and at 7 of 183 stable charges.", "definitions": "The two parts are nearest neighbours of their kinds of site, and an interstitial lies beside its partner or on an atom beside it. A binding energy is the separate parts' energy less the pair's, so it's positive where they attract. At a fixed charge the parts share it in the cheapest way that their counted states allow, which may leave a hole (h⁺) or an electron (e⁻) to the crystal. At a given Fermi level each has its own stable charge, and electrons come and go at that level. A neutral defect is the lowest of its neutral state and its charged ones with their carriers given to the crystal, at the band's edge or self-trapped. Each charge has the lowest sites, shape and spin that were found for it, so a level may join states on unlike sites. Levels are thermodynamic. Stable charges, structures and unlabelled values are HSE06's. A level at or just beyond an edge is of a localised state, and may lie inside the real gap, above all where HSE06's is too narrow. Another functional's values are for the same charges, from its own valence band, and may lie outside its own gap. They're left out where no such state was obtained in it, or its lowest isn't counted. A state isn't counted if a carrier has over 30% of its weight spread on the far half of the atoms, so shallow, hydrogen-like levels are missing, and such a donor or acceptor shows as charged across the gap. Nor is one in which the host breaks down at an extreme charge, by joining its anions with more holes than the parts bring or by further atoms leaving their sites, though most that have a milder charge's shape do count, as do most pairs with v_O at +2. Such states weren't searched in full. A state's energy is its cell's less the perfect cell's, with its electrons exchanged at the valence band's top and no reservoir for its atoms. Its nearest atoms are in Å from its middle. An atom's moment is the spin in its share of the cell, which can be a neighbour's dangling bond's. A small v is a vacancy.", "notes_with_values_in_HSE06_unless_they_name_another_method": [], "band_gap_eV": {"HSE06": 1.44, "r2SCAN": 1.0}, "binding_energies": {"at_fixed_charge": [{"reaction": "C_S(-1) + H_i(0) → C_S–H_i(-1)", "binding_eV": {"HSE06": 3.61, "r2SCAN": 3.48, "r2SCAN_in_the_large_cell": 3.5}}], "by_fermi_level_in_HSE06": [{"fermi_level": "the valence band's top", "reaction": "C_S(0) + H_i(+1) + 2 e⁻ → C_S–H_i(-1)", "binding_eV": {"HSE06": 2.03}}, {"fermi_level": "mid-gap", "reaction": "C_S(-1) + H_i(+1) + e⁻ → C_S–H_i(-1)", "binding_eV": {"HSE06": 3.38}}, {"fermi_level": "the conduction band's bottom", "reaction": "C_S(-2) + H_i(-1) → C_S–H_i(-1) + 2 e⁻", "binding_eV": {"HSE06": 3.34}}], "between_neutral_defects_in_HSE06": {"binding_eV": {"HSE06": 2.98}, "with_their_carriers_in_the_crystal": ["C_S–H_i(-1)"]}}, "stable_charges_in_HSE06": [-1], "charge_transition_levels": [], "parts_alone": {"C_S": {"stable_charges_in_HSE06": [0, -1, -2], "charge_transition_levels": [{"transition": "(0/-1)", "above_valence_band_eV": {"HSE06": 0.63, "r2SCAN": 0.38, "r2SCAN_in_the_large_cell": 0.37}, "below_conduction_band_in_HSE06_eV": 0.8}, {"transition": "(-1/-2)", "above_valence_band_eV": {"HSE06": 1.41, "r2SCAN": 1.06, "r2SCAN_in_the_large_cell": 1.03}, "below_conduction_band_in_HSE06_eV": 0.03}]}, "H_i": {"stable_charges_in_HSE06": [1, 0, -1], "charge_transition_levels": [{"transition": "(+1/0)", "above_valence_band_eV": {"HSE06": 0.95, "r2SCAN": 0.66, "r2SCAN_in_the_large_cell": 0.66}, "below_conduction_band_in_HSE06_eV": 0.49}, {"transition": "(0/-1)", "above_valence_band_eV": {"HSE06": 1.19, "r2SCAN": 0.85, "r2SCAN_in_the_large_cell": 0.83}, "below_conduction_band_in_HSE06_eV": 0.25}]}}, "states": [{"method": "HSE06", "charge": -1, "stable_for_fermi_levels_eV": [0.0, 1.44], "net_spin_μB": 0, "structure": "One H lies between the sites, with 1 C at 1.09 Å, 3 Mo at 2.84 to 2.85 Å and 8 S at 3.05 to 3.18 Å. One C lies 0.46 Å from a 3-fold site of S, with 1 H at 1.09 Å, 3 Mo at 2.11 Å and 1 S at 2.72 Å. Those two atoms are 1.09 Å apart.", "energy_eV": {"HSE06": 638.255}, "of_which_Kumagai_Oba_correction_eV": 0.187, "nearest_atoms": ["H 0.00 0.00 -0.54", "C 0.00 0.00 0.54", "Mo 0.00 1.78 1.68", "Mo 1.54 -0.89 1.67", "Mo -1.54 -0.89 1.67", "S 0.00 0.00 3.27", "S 1.58 -0.90 -2.99", "S -1.58 -0.90 -2.99", "S 0.00 1.84 -2.99", "S 1.55 2.69 0.10", "S 1.55 -2.69 0.10", "S -1.56 2.69 0.10", "S -1.56 -2.69 0.10", "S 3.11 0.00 0.10", "S -3.12 0.00 0.10"]}], "search": {"charges_tried": [-3, -2, -1, 0, 1], "r2SCAN_relaxations_in_the_small_cell": 227, "r2SCAN_relaxations_in_the_main_cell": 5, "HSE06_relaxations": 1}, "host_crystal": {"lattice": "measured (Physical Review B 65, 0921051, 2002), with the atoms relaxed in r²SCAN", "primitive_cell_Å": ["3.1690 0.0000 0.0000", "-1.5845 2.7444 0.0000", "0.0000 0.0000 12.3240"], "atoms_Å": ["Mo 0.0000 1.8296 3.0810", "Mo 1.5845 0.9148 9.2430", "S 0.0000 1.8296 7.6898", "S 1.5845 0.9148 4.6342", "S 1.5845 0.9148 1.5278", "S 0.0000 1.8296 10.7962"], "static_permittivity_in_r2SCAN_xx_yy_zz": [14.9, 14.9, 6.0], "supercells": {"small": {"atoms": 72, "nearest_image_Å": 11}, "main": {"atoms": 120, "nearest_image_Å": 12.7, "matrix": [[4, 0, 0], [0, -1, -1], [3, 5, 0]], "k_point": [0.23, 0.27, 0.25]}, "large": {"atoms": 240, "nearest_image_Å": 17.6}}}, "run_times": ["search of many r²SCAN relaxations, four at a time, in the small cell, 9 runs (72 to 73 atoms): 677 to 2,030 s each on 16 vCPUs (AMD EPYC).", "r²SCAN relaxation, in the main cell, 6 runs: 59 to 121 s each on 8 vCPUs (AMD EPYC, Intel Xeon).", "HSE06 band edges, in the primitive cell (6 atoms): 14 s on 32 vCPUs (AMD EPYC).", "r²SCAN band edges, in the primitive cell, 2 runs (6 atoms): 10 s each on 32 vCPUs (AMD EPYC).", "HSE06 relaxation, in the main cell, 2 runs: 6 s each on one H100.", "r²SCAN relaxation, in the large cell: 50 s on 32 vCPUs (AMD EPYC).", "r²SCAN relaxation, in the large cell: 6 s on one H100."]}